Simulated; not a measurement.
{"formula": "Al2Si4O11", "space_group": "P-1", "property": "vacancy", "of": {"defect": "Al vacancy", "charge": 0}, "method": {"name": "r²SCAN+rVV10 supercell, relaxed in a fixed cell", "program": "dft", "known_error": "In 25 pure metals the vacancy's energy was 0.3 eV from the measured one on average and up to 1.1 eV off, and five vacancies other than O's in compounds with a gap were 0.2 to 1.1 eV too low; no alloy or metallic compound was checked, and of magnetic compounds only two oxides, whose O vacancies were 0.3 and 0.9 eV too high."}, "notes": ["Only the neutral defect was calculated, though in a crystal with a gap a charged one may cost less.", "The remaining notes are on the crystal's structure and ground state.", "The gap in r²SCAN+rVV10 is typically 20 to 30% too narrow, by our tests."], "values": {"formation_energy_with_its_atom_put_in_its_element_eV": null, "element_as": null, "change_of_net_moment_muB": null}, "structure": {"cell": {"a": 5.182, "b": 5.189, "c": 9.364, "alpha": 85.86, "beta": 79.27, "gamma": 61.36}, "sites": [["Al", "2i", 0.1879, 0.1873, -0.0002], ["Si", "2i", 0.2324, 0.5103, 0.7021], ["Si", "2i", 0.4129, 0.137, 0.2993], ["O", "1a", 0, 0, 0], ["O", "2i", 0.0613, 0.2812, 0.3687], ["O", "2i", 0.1163, 0.4895, 0.8749], ["O", "2i", 0.3998, 0.1813, 0.6319], ["O", "2i", 0.461, 0.6432, 0.6755], ["O", "2i", 0.449, 0.0757, 0.1259]], "relaxed_in": "r²SCAN+rVV10", "starting_structure": "a measured one from the Crystallography Open Database"}, "ground_state": {"method": "r²SCAN+rVV10", "program": "dft", "energy_above_hull_meV_per_atom": 56, "magnetic_order": "none"}, "notes_on_the_results": {"notes": ["Its energy isn't settled. Of the 27 atoms over 5.0 Å away, it moves 2 by more than the 0.5 Å that is allowed. The largest such move is O's 0.74 Å, so the supercell may be too small for it, or the crystal unstable. In a supercell of 68 atoms that repeats every 10.4 Å, the calculation gave 12.90 eV for the vacancy, against fcc Al (space group Fm-3m). The cell's net moment changed by 1.00 μB. A lone vacancy's energy in this crystal may be very different, so nothing here counts as a value. A learned potential (PET-OMat) gave DFT its first guess. Four further starting structures for DFT had a new bond between two of the vacancy's anions. Those gave no clearly lower form."]}, "run_times": {"this_property": ["The learned potential PET-OMat, relaxations of a supercell with a vacancy (67 atoms, 1 defect position): 78 s on 16 vCPUs (Intel Xeon).", "r²SCAN+rVV10 relaxation in a fixed cell, 15 runs (8 k-points): from 26 s (68 atoms, 8 steps) to 2.6 min (67 atoms, spin-polarised, 16 steps) on 16 vCPUs (AMD EPYC), summing to 20 min.", "r²SCAN+rVV10 single point, 16 runs (67 atoms, spin-polarised): from 27 s (8 k-points) to 76 s (3×3×3 k-mesh) on 16 vCPUs (AMD EPYC), summing to 11 min.", "r²SCAN+rVV10 single point, 2 runs (17 atoms): 6 s (32 k-points) and 8 s (108 k-points) on 4 vCPUs.", "Together these used 8.5 vCPU-hours.", "Its runs, timed or not, include those on the perfect crystal, but not any shared ones behind its element's energy."]}}